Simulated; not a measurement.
{"material": "amorphous Si₀.₈Tm₀.₂O₁.₉ on Si", "family": "amorphous insulators on silicon, germanium and other cubic channels", "design": {"channel": "Si", "host": "Si", "guest": "Tm", "share": 0.2, "nitrogen": 0}, "what": "one periodic stack of amorphous Si₀.₈Tm₀.₂O₁.₉ and Si(001), with two interfaces", "formula": "Tm8O92Si120", "method": "A stack is periodic, with two abrupt interfaces on Si(001), and has no native oxide, interlayer, hydrogen or fixed charge. The insulator has just enough extra anions to take the electrons of the faces' cut bonds. The insulator was melted and quenched between the faces by the learned potential PET-MAD, with every mass set to 25 u, under restraints that keep the channel whole, its back bonds free of anions, the anions apart and the film unpolarised. Then r²SCAN relaxed it for up to about eight steps at one k-point, with the channel's inner planes held, and lined up the two sides by the potentials at their atoms. The insulator's edges are medians over 6 cells of the glass alone, which PET-MAD quenched and r²SCAN relaxed. They are from PBE0 with 1/ε∞ of exact exchange, in one snapshot of PET-MAD's zero-point and 300 K vibrations. The channel's edges are HSE06's at r²SCAN's lattice, with the valence edge raised as spin–orbit coupling raises r²SCAN's. The code is our DFT code, but for the channel's lattice and spin–orbit shift and the glass's ε∞, which are VASP's.", "check_against_measurements": {"summary": "This method failed its check, against internal photoemission from one group on 12 channels and photoemission from seven groups on silicon. Between channels, a change in the insulator's conduction edge over the channel's valence edge was 0.68 eV off (root mean square), where 0.5 was allowed and predicting no change gives 0.70. A change of insulator was 0.69 eV off for electrons, against 0.64, and 0.87 for holes, against 0.92. Without silica, both were about twice as far off as predicting no change. Against internal photoemission, the conduction edges of insulators other than silica lay 0.5 eV too low on silicon, on average, and 0.5 eV too high on germanium. Barriers for holes were 0.7 eV too high on average, and Al₂O₃'s and HfO₂'s on silicon 0.9 to 2.3 eV too high. Nine of the alloy channels weren't compared, SiGe among them. The channel's gap, which the barrier for electrons subtracts, is unchecked, as are the density, the permittivity and the bonds.", "properties": {}}, "known_limit": "Where our DFT code holds a lanthanide's 4f shell in the core, it uses pslibrary's PAW files with an added f projector. That projector was set by agreement with VASP, so a repeat in VASP isn't wholly independent.", "caveats": ["The potential feels no long-range field, and it sets where the ions near the interface end up, and so the interface's dipole. Melting eight pairs again in r²SCAN moved their mean barriers by up to 0.7 eV, and the standard errors leave that out.", "A stack has a gap if r²SCAN gives it over 0.3 eV at its one k-point. The others are averaged in, and the mean is unsound if they are the majority.", "The learned potential treated Tm as Lu. DFT has Tm with its 4f shell in the core, so the edges leave out any 4f levels.", "By our own rule, a cell is partly crystallised if its cations' strongest Bragg peak is over half a perfect crystal's. Glassy ones have 0.15 to 0.4 of it, and some lie between.", "The hybrid's gaps of these glasses can miss those of real films by about 2 eV either way. Silica's is 9.9 eV against a measured 8.9 (Afanas'ev and Stesmans, 2000)."], "against_photoemission": "This very pair wasn't compared. In the check's SiO₂ on Si, the insulator's conduction edge over the channel's valence edge is 0.11 eV below the median of 3 series of measurements (whose values span 0.2 eV), and the barrier for holes is 1.13 eV above the median of 5 series of measurements (whose values span 0.5 eV). This design may miss by another amount.", "this_stack": {"electron_barrier_ev": 2.075, "hole_barrier_ev": 5.211, "r2scan_gap_at_one_k_point_ev": 1.189}, "mean_of_all_stacks": {"electron_barrier_ev": 2.636, "hole_barrier_ev": 4.652, "percent_with_a_gap": 80.0}, "partly_crystallised": false, "strongest_bragg_peak_of_the_cations": 0.195, "mean_atom_of_the_channel_faces": {"bonds_to_insulator_anions": 2.062, "bonds_to_insulator_cations": 0.0, "bonds_along_the_face": 0.0, "share_with_under_four_bonds": 0.0}, "largest_force_left_ev_angstrom": 0.078, "quench_ps": 13.8, "structure_from_learned_potential": {"lattice_angstrom": [[10.88, 0.0, 0.0], [0.0, 10.88, 0.0], [0.0, 0.0, 30.486]], "sites_fractional": [["Si", 0.961, 0.9786, 0.4514], ["Si", 0.2751, 0.2725, 0.4426], ["Si", 0.9973, 0.5184, 0.4447], ["Si", 0.2655, 0.7799, 0.4417], ["Si", 0.4781, 0.9826, 0.4452], ["Si", 0.7564, 0.257, 0.4503], ["Si", 0.4748, 0.4901, 0.4509], ["Si", 0.7667, 0.7583, 0.4407], ["Si", 0.1145, 0.3718, 0.4047], ["Si", 0.3794, 0.1284, 0.3993], ["Si", 0.1174, 0.8883, 0.4035], ["Si", 0.3656, 0.6218, 0.4025], ["Si", 0.6343, 0.3918, 0.4062], ["Si", 0.8646, 0.1227, 0.4038], ["Si", 0.6199, 0.8717, 0.4021], ["Si", 0.8766, 0.6264, 0.3952], ["Si", 0.9957, 0.2443, 0.359], ["Si", 0.2484, 0.0038, 0.3571], ["Si", 0.0051, 0.7569, 0.356], ["Si", 0.2427, 0.4955, 0.358], ["Si", 0.5093, 0.259, 0.3587], ["Si", 0.7464, 0.9968, 0.3574], ["Si", 0.4963, 0.7445, 0.3577], ["Si", 0.7493, 0.5006, 0.3552], ["Si", 0.125, 0.125, 0.3123], ["Si", 0.375, 0.375, 0.3123], ["Si", 0.125, 0.625, 0.3123], ["Si", 0.375, 0.875, 0.3123], ["Si", 0.625, 0.125, 0.3123], ["Si", 0.875, 0.375, 0.3123], ["Si", 0.625, 0.625, 0.3123], ["Si", 0.875, 0.875, 0.3123], ["Si", 0.0, 0.0, 0.2677], ["Si", 0.25, 0.25, 0.2677], ["Si", 0.0, 0.5, 0.2677], ["Si", 0.25, 0.75, 0.2677], ["Si", 0.5, 0.0, 0.2677], ["Si", 0.75, 0.25, 0.2677], ["Si", 0.5, 0.5, 0.2677], ["Si", 0.75, 0.75, 0.2677], ["Si", 0.125, 0.375, 0.223], ["Si", 0.375, 0.125, 0.223], ["Si", 0.125, 0.875, 0.223], ["Si", 0.375, 0.625, 0.223], ["Si", 0.625, 0.375, 0.223], ["Si", 0.875, 0.125, 0.223], ["Si", 0.625, 0.875, 0.223], ["Si", 0.875, 0.625, 0.223], ["Si", 0.0, 0.25, 0.1784], ["Si", 0.25, 0.0, 0.1784], ["Si", 0.0, 0.75, 0.1784], ["Si", 0.25, 0.5, 0.1784], ["Si", 0.5, 0.25, 0.1784], ["Si", 0.75, 0.0, 0.1784], ["Si", 0.5, 0.75, 0.1784], ["Si", 0.75, 0.5, 0.1784], ["Si", 0.125, 0.125, 0.1338], ["Si", 0.375, 0.375, 0.1338], ["Si", 0.125, 0.625, 0.1338], ["Si", 0.375, 0.875, 0.1338], ["Si", 0.625, 0.125, 0.1338], ["Si", 0.875, 0.375, 0.1338], ["Si", 0.625, 0.625, 0.1338], ["Si", 0.875, 0.875, 0.1338], ["Si", 0.9984, 0.9992, 0.0883], ["Si", 0.2504, 0.253, 0.0871], ["Si", 0.0066, 0.4958, 0.0902], ["Si", 0.2536, 0.7457, 0.0894], ["Si", 0.507, 0.997, 0.0899], ["Si", 0.7501, 0.2462, 0.089], ["Si", 0.4965, 0.5045, 0.0885], ["Si", 0.7514, 0.7496, 0.0866], ["Si", 0.1259, 0.3789, 0.0402], ["Si", 0.3884, 0.1297, 0.0469], ["Si", 0.1293, 0.8749, 0.0463], ["Si", 0.3651, 0.6168, 0.0424], ["Si", 0.6275, 0.3794, 0.0464], ["Si", 0.8667, 0.1141, 0.042], ["Si", 0.6193, 0.8702, 0.0405], ["Si", 0.891, 0.6239, 0.0462], ["Si", 0.9731, 0.2626, 0.0023], ["Si", 0.2826, 0.9814, 0.0084], ["Si", 0.0284, 0.7341, 0.0005], ["Si", 0.1859, 0.5041, 0.9777], ["Si", 0.5222, 0.2418, 0.9992], ["Si", 0.7131, 0.019, 0.9939], ["Si", 0.4669, 0.7635, 0.9983], ["Si", 0.7811, 0.4798, 0.0056], ["O", 0.2359, 0.0747, 0.9703], ["O", 0.3608, 0.3763, 0.8732], ["O", 0.1515, 0.5629, 0.6634], ["O", 0.2225, 0.2175, 0.9035], ["O", 0.1581, 0.086, 0.6494], ["O", 0.8992, 0.1626, 0.5574], ["O", 0.2379, 0.2234, 0.8142], ["Si", 0.8696, 0.6414, 0.5176], ["Si", 0.6411, 0.3326, 0.7232], ["O", 0.4596, 0.0636, 0.7104], ["Si", 0.5654, 0.6529, 0.9065], ["O", 0.7351, 0.9628, 0.9435], ["Si", 0.7469, 0.9333, 0.629], ["O", 0.3993, 0.9176, 0.6456], ["O", 0.5582, 0.3826, 0.6834], ["O", 0.9592, 0.9916, 0.5054], ["Si", 0.2071, 0.2223, 0.6705], ["O", 0.0572, 0.3385, 0.5334], ["O", 0.7908, 0.164, 0.899], ["Tm", 0.3702, 0.0995, 0.7678], ["Si", 0.4172, 0.4156, 0.9209], ["Si", 0.5713, 0.4905, 0.6477], ["Si", 0.1899, 0.2794, 0.5402], ["Si", 0.8259, 0.4894, 0.596], ["O", 0.3293, 0.2658, 0.6451], ["O", 0.9906, 0.4744, 0.7153], ["O", 0.7862, 0.7951, 0.8051], ["O", 0.4819, 0.5403, 0.5005], ["O", 0.3789, 0.8739, 0.4434], ["O", 0.5498, 0.8474, 0.8026], ["O", 0.5613, 0.6235, 0.6697], ["O", 0.4908, 0.2371, 0.5789], ["O", 0.9098, 0.5184, 0.4896], ["O", 0.3968, 0.3566, 0.4577], ["Si", 0.5113, 0.7055, 0.8142], ["Tm", 0.4844, 0.208, 0.5115], ["Si", 0.2945, 0.746, 0.7577], ["Tm", 0.882, 0.7365, 0.9005], ["Si", 0.6849, 0.909, 0.807], ["O", 0.5609, 0.846, 0.7027], ["O", 0.7392, 0.6992, 0.7244], ["O", 0.1171, 0.5971, 0.4614], ["O", 0.8932, 0.9373, 0.8801], ["O", 0.6577, 0.3287, 0.8525], ["O", 0.6846, 0.1925, 0.7126], ["Si", 0.1466, 0.8842, 0.787], ["Si", 0.026, 0.4715, 0.8934], ["O", 0.196, 0.5882, 0.5451], ["Si", 0.1954, 0.7055, 0.6677], ["O", 0.0092, 0.6108, 0.8795], ["O", 0.5374, 0.5015, 0.9098], ["O", 0.7569, 0.7051, 0.4911], ["O", 0.0917, 0.8062, 0.6756], ["Si", 0.7684, 0.0195, 0.8959], ["Tm", 0.8636, 0.2713, 0.8441], ["Si", 0.6026, 0.2549, 0.811], ["O", 0.4904, 0.3064, 0.9491], ["O", 0.2602, 0.9394, 0.5814], ["O", 0.7285, 0.5271, 0.9595], ["O", 0.4433, 0.7721, 0.571], ["O", 0.373, 0.878, 0.9862], ["O", 0.0965, 0.0182, 0.9071], ["O", 0.1811, 0.1611, 0.5708], ["O", 0.9399, 0.4815, 0.6297], ["Tm", 0.7087, 0.3655, 0.9222], ["O", 0.0861, 0.4518, 0.9415], ["Si", 0.7528, 0.6711, 0.7765], ["O", 0.6531, 0.2214, 0.4851], ["O", 0.9122, 0.125, 0.7343], ["O", 0.7635, 0.4154, 0.7288], ["Tm", 0.0162, 0.9759, 0.6889], ["O", 0.4543, 0.4645, 0.6133], ["Si", 0.1605, 0.0363, 0.5967], ["O", 0.5171, 0.7161, 0.9508], ["Tm", 0.0716, 0.1937, 0.7718], ["Si", 0.3954, 0.3234, 0.6024], ["Si", 0.6484, 0.7387, 0.6843], ["O", 0.9469, 0.7836, 0.9607], ["O", 0.828, 0.6133, 0.5671], ["O", 0.293, 0.3664, 0.5644], ["O", 0.5024, 0.1491, 0.8137], ["O", 0.6187, 0.0052, 0.6404], ["O", 0.718, 0.9867, 0.763], ["Si", 0.914, 0.0154, 0.5559], ["Tm", 0.3832, 0.5954, 0.5571], ["O", 0.1439, 0.6472, 0.9832], ["O", 0.3175, 0.4823, 0.9514], ["O", 0.7218, 0.7867, 0.6411], ["O", 0.7015, 0.6859, 0.8924], ["O", 0.8623, 0.5725, 0.7825], ["O", 0.2712, 0.7238, 0.6224], ["Si", 0.9134, 0.292, 0.5323], ["O", 0.8581, 0.3539, 0.9855], ["O", 0.3004, 0.7149, 0.7068], ["O", 0.1003, 0.3231, 0.661], ["O", 0.7937, 0.949, 0.5774], ["O", 0.6978, 0.48, 0.6218], ["O", 0.9938, 0.1208, 0.8342], ["O", 0.866, 0.8679, 0.4439], ["O", 0.948, 0.3467, 0.7846], ["O", 0.2485, 0.2266, 0.4944], ["Si", 0.1447, 0.1318, 0.9357], ["O", 0.0261, 0.9792, 0.5894], ["O", 0.8496, 0.9824, 0.6617], ["O", 0.2273, 0.7748, 0.4939], ["O", 0.0297, 0.2021, 0.9571], ["O", 0.0897, 0.9886, 0.7566], ["O", 0.2201, 0.1967, 0.7224], ["O", 0.0971, 0.8965, 0.8361], ["Si", 0.7699, 0.1195, 0.7475], ["O", 0.6241, 0.6199, 0.7967], ["Si", 0.0221, 0.9997, 0.8631], ["Si", 0.0446, 0.4621, 0.6664], ["Si", 0.2346, 0.3013, 0.86], ["O", 0.8794, 0.2859, 0.4807], ["O", 0.685, 0.9818, 0.8534], ["Si", 0.5112, 0.9669, 0.6756], ["O", 0.7403, 0.1977, 0.7935], ["O", 0.5616, 0.339, 0.7683], ["O", 0.995, 0.7237, 0.5204], ["O", 0.2999, 0.8976, 0.7758], ["O", 0.3926, 0.6695, 0.7849], ["O", 0.626, 0.141, 0.9823], ["O", 0.1114, 0.3894, 0.8587], ["O", 0.8276, 0.3796, 0.5611], ["Si", 0.1313, 0.669, 0.5091], ["Si", 0.3533, 0.84, 0.604], ["O", 0.8881, 0.4067, 0.8922], ["Si", 0.8911, 0.4516, 0.753], ["O", 0.4762, 0.6908, 0.8649], ["O", 0.1494, 0.7393, 0.7735], ["O", 0.4897, 0.0281, 0.4947]]}, "structure_after_r2scan": {"lattice_angstrom": [[10.88, 0.0, 0.0], [0.0, 10.88, 0.0], [0.0, 0.0, 30.486]], "sites_fractional": [["Si", 0.9616, 0.977, 0.4512], ["Si", 0.2729, 0.273, 0.442], ["Si", 0.9953, 0.5167, 0.4441], ["Si", 0.2681, 0.7802, 0.443], ["Si", 0.4795, 0.9833, 0.4456], ["Si", 0.756, 0.2584, 0.4501], ["Si", 0.4744, 0.49, 0.4505], ["Si", 0.7646, 0.7592, 0.4412], ["Si", 0.1119, 0.3707, 0.4041], ["Si", 0.3781, 0.1279, 0.3997], ["Si", 0.1187, 0.8864, 0.4047], ["Si", 0.365, 0.6221, 0.403], ["Si", 0.6349, 0.3928, 0.4065], ["Si", 0.863, 0.121, 0.4043], ["Si", 0.6182, 0.8716, 0.4023], ["Si", 0.8753, 0.6282, 0.3957], ["Si", 0.9938, 0.2424, 0.3584], ["Si", 0.2479, 0.0025, 0.3572], ["Si", 0.0051, 0.7571, 0.3563], ["Si", 0.2427, 0.4961, 0.3579], ["Si", 0.5091, 0.2586, 0.3588], ["Si", 0.7461, 0.9951, 0.3572], ["Si", 0.4955, 0.7443, 0.3575], ["Si", 0.7496, 0.5014, 0.3551], ["Si", 0.125, 0.125, 0.3123], ["Si", 0.375, 0.375, 0.3123], ["Si", 0.125, 0.625, 0.3123], ["Si", 0.375, 0.875, 0.3123], ["Si", 0.625, 0.125, 0.3123], ["Si", 0.875, 0.375, 0.3123], ["Si", 0.625, 0.625, 0.3123], ["Si", 0.875, 0.875, 0.3123], ["Si", 0.0, 0.0, 0.2677], ["Si", 0.25, 0.25, 0.2677], ["Si", 0.0, 0.5, 0.2677], ["Si", 0.25, 0.75, 0.2677], ["Si", 0.5, 0.0, 0.2677], ["Si", 0.75, 0.25, 0.2677], ["Si", 0.5, 0.5, 0.2677], ["Si", 0.75, 0.75, 0.2677], ["Si", 0.125, 0.375, 0.223], ["Si", 0.375, 0.125, 0.223], ["Si", 0.125, 0.875, 0.223], ["Si", 0.375, 0.625, 0.223], ["Si", 0.625, 0.375, 0.223], ["Si", 0.875, 0.125, 0.223], ["Si", 0.625, 0.875, 0.223], ["Si", 0.875, 0.625, 0.223], ["Si", 0.0, 0.25, 0.1784], ["Si", 0.25, 0.0, 0.1784], ["Si", 0.0, 0.75, 0.1784], ["Si", 0.25, 0.5, 0.1784], ["Si", 0.5, 0.25, 0.1784], ["Si", 0.75, 0.0, 0.1784], ["Si", 0.5, 0.75, 0.1784], ["Si", 0.75, 0.5, 0.1784], ["Si", 0.125, 0.125, 0.1338], ["Si", 0.375, 0.375, 0.1338], ["Si", 0.125, 0.625, 0.1338], ["Si", 0.375, 0.875, 0.1338], ["Si", 0.625, 0.125, 0.1338], ["Si", 0.875, 0.375, 0.1338], ["Si", 0.625, 0.625, 0.1338], ["Si", 0.875, 0.875, 0.1338], ["Si", 0.998, 0.9992, 0.0888], ["Si", 0.2509, 0.2518, 0.0876], ["Si", 0.0076, 0.493, 0.0908], ["Si", 0.255, 0.7444, 0.09], ["Si", 0.5082, 0.9952, 0.0898], ["Si", 0.7487, 0.2479, 0.0877], ["Si", 0.496, 0.5052, 0.0875], ["Si", 0.7509, 0.7493, 0.0872], ["Si", 0.1223, 0.3722, 0.0406], ["Si", 0.388, 0.1277, 0.0474], ["Si", 0.1297, 0.8741, 0.0481], ["Si", 0.3569, 0.6099, 0.0414], ["Si", 0.6273, 0.3835, 0.043], ["Si", 0.8644, 0.1103, 0.0419], ["Si", 0.6177, 0.8652, 0.0397], ["Si", 0.8915, 0.6236, 0.0481], ["Si", 0.9709, 0.2571, 0.0026], ["Si", 0.2808, 0.9792, 0.0094], ["Si", 0.0286, 0.734, 0.0031], ["Si", 0.1885, 0.5018, 0.982], ["Si", 0.5227, 0.2356, 0.9994], ["Si", 0.713, 0.0141, 0.9944], ["Si", 0.4605, 0.7588, 0.9993], ["Si", 0.789, 0.4849, 0.0035], ["O", 0.2312, 0.0695, 0.971], ["O", 0.3547, 0.3681, 0.8753], ["O", 0.1526, 0.5571, 0.6588], ["O", 0.2154, 0.1998, 0.9016], ["O", 0.1592, 0.0837, 0.6492], ["O", 0.8948, 0.1602, 0.5574], ["O", 0.2362, 0.2185, 0.814], ["Si", 0.8673, 0.6394, 0.517], ["Si", 0.649, 0.3271, 0.722], ["O", 0.4604, 0.0597, 0.7093], ["Si", 0.5484, 0.6468, 0.9055], ["O", 0.7333, 0.9548, 0.944], ["Si", 0.7456, 0.9257, 0.6271], ["O", 0.3975, 0.9145, 0.6452], ["O", 0.5625, 0.3778, 0.6832], ["O", 0.9683, 0.9941, 0.5055], ["Si", 0.2062, 0.2192, 0.6708], ["O", 0.054, 0.3374, 0.5351], ["O", 0.7962, 0.15, 0.8979], ["Tm", 0.3714, 0.094, 0.7671], ["Si", 0.4134, 0.4071, 0.9227], ["Si", 0.5701, 0.4866, 0.6474], ["Si", 0.1876, 0.2801, 0.54], ["Si", 0.8247, 0.4867, 0.5957], ["O", 0.3265, 0.2677, 0.6456], ["O", 0.9983, 0.4821, 0.7159], ["O", 0.7809, 0.7856, 0.8028], ["O", 0.4804, 0.5366, 0.5008], ["O", 0.3806, 0.8739, 0.448], ["O", 0.5439, 0.8359, 0.805], ["O", 0.5562, 0.6196, 0.6692], ["O", 0.4869, 0.2356, 0.5791], ["O", 0.9077, 0.5162, 0.4893], ["O", 0.3946, 0.3571, 0.4574], ["Si", 0.5045, 0.6925, 0.8136], ["Tm", 0.483, 0.2112, 0.5105], ["Si", 0.2929, 0.7378, 0.7549], ["Tm", 0.8581, 0.7012, 0.9139], ["Si", 0.68, 0.8973, 0.808], ["O", 0.5614, 0.8429, 0.7017], ["O", 0.7349, 0.6881, 0.7232], ["O", 0.1167, 0.5908, 0.4621], ["O", 0.8892, 0.917, 0.8798], ["O", 0.6643, 0.3229, 0.8539], ["O", 0.6831, 0.1834, 0.7139], ["Si", 0.1465, 0.8739, 0.7863], ["Si", 0.0253, 0.4619, 0.8973], ["O", 0.1893, 0.5838, 0.5462], ["Si", 0.196, 0.6996, 0.6642], ["O", 0.9994, 0.6012, 0.8851], ["O", 0.5368, 0.4931, 0.9134], ["O", 0.7522, 0.7017, 0.4914], ["O", 0.0924, 0.8003, 0.6726], ["Si", 0.7698, 0.0052, 0.8956], ["Tm", 0.8722, 0.262, 0.8453], ["Si", 0.6095, 0.2546, 0.8109], ["O", 0.4843, 0.2942, 0.9492], ["O", 0.2597, 0.9399, 0.5808], ["O", 0.7622, 0.5402, 0.9542], ["O", 0.4462, 0.7749, 0.5695], ["O", 0.3685, 0.8747, 0.987], ["O", 0.0868, 0.0036, 0.9093], ["O", 0.1817, 0.1625, 0.5712], ["O", 0.9356, 0.4755, 0.6308], ["Tm", 0.71, 0.3591, 0.9235], ["O", 0.0905, 0.4428, 0.9442], ["Si", 0.7474, 0.6605, 0.7756], ["O", 0.6541, 0.2319, 0.4866], ["O", 0.9095, 0.1098, 0.7353], ["O", 0.777, 0.4024, 0.7231], ["Tm", 0.0145, 0.9691, 0.6874], ["O", 0.4522, 0.4621, 0.6137], ["Si", 0.1603, 0.0369, 0.5963], ["O", 0.5028, 0.7091, 0.9504], ["Tm", 0.0711, 0.1804, 0.772], ["Si", 0.3924, 0.3229, 0.6022], ["Si", 0.6461, 0.733, 0.6833], ["O", 0.9405, 0.7897, 0.9661], ["O", 0.8303, 0.6108, 0.5671], ["O", 0.2906, 0.3673, 0.5645], ["O", 0.504, 0.1536, 0.8115], ["O", 0.6178, 0.999, 0.6383], ["O", 0.7087, 0.9802, 0.7647], ["Si", 0.9148, 0.0137, 0.5551], ["Tm", 0.3785, 0.5976, 0.5561], ["O", 0.136, 0.6439, 0.9824], ["O", 0.3172, 0.4764, 0.9533], ["O", 0.7193, 0.7799, 0.6399], ["O", 0.679, 0.6904, 0.8891], ["O", 0.8549, 0.5595, 0.7819], ["O", 0.2741, 0.7215, 0.6195], ["Si", 0.9109, 0.2895, 0.5321], ["O", 0.8572, 0.3517, 0.9859], ["O", 0.2985, 0.7069, 0.7041], ["O", 0.0963, 0.3182, 0.6632], ["O", 0.7956, 0.9433, 0.5761], ["O", 0.696, 0.4802, 0.6212], ["O", 0.9946, 0.1045, 0.8348], ["O", 0.8623, 0.8686, 0.4486], ["O", 0.9514, 0.3371, 0.7826], ["O", 0.2447, 0.2274, 0.4942], ["Si", 0.1377, 0.12, 0.9358], ["O", 0.0252, 0.9807, 0.5901], ["O", 0.8465, 0.973, 0.6609], ["O", 0.2298, 0.7667, 0.4953], ["O", 0.0258, 0.1953, 0.9572], ["O", 0.0902, 0.9785, 0.7558], ["O", 0.2209, 0.1893, 0.7225], ["O", 0.1026, 0.887, 0.8359], ["Si", 0.7675, 0.1095, 0.7489], ["O", 0.619, 0.6097, 0.7961], ["Si", 0.0182, 0.981, 0.8641], ["Si", 0.0441, 0.4595, 0.6662], ["Si", 0.2302, 0.2919, 0.8608], ["O", 0.8815, 0.2831, 0.4803], ["O", 0.681, 0.9718, 0.854], ["Si", 0.5117, 0.9631, 0.6742], ["O", 0.7453, 0.191, 0.7948], ["O", 0.5786, 0.3438, 0.7687], ["O", 0.9926, 0.7222, 0.5193], ["O", 0.2996, 0.8881, 0.7739], ["O", 0.3897, 0.6595, 0.7818], ["O", 0.6284, 0.1378, 0.9817], ["O", 0.1052, 0.3785, 0.8604], ["O", 0.8248, 0.3766, 0.5611], ["Si", 0.1284, 0.6643, 0.5091], ["Si", 0.3549, 0.8406, 0.6022], ["O", 0.8893, 0.3928, 0.8952], ["Si", 0.896, 0.4444, 0.7514], ["O", 0.4571, 0.6689, 0.8632], ["O", 0.1484, 0.7305, 0.7712], ["O", 0.4997, 0.0312, 0.4946]]}, "definitions": "The barrier for holes is the channel's valence edge less the insulator's, and that for electrons is the insulator's conduction edge less the channel's. By our own rule, the glass's valence edge passes over one filled level for every 20 anions, which in oxides usually puts it 0.2 to 0.7 eV under the highest, and with nitrogen can put it further. Its conduction edge passes over up to as many empty levels that are spread over fewer than ten atoms.", "run_times": ["r²SCAN and HSE06 on the channel's crystal in our DFT code (8 atoms): 26 s on 16 vCPUs (Intel Xeon).", "melt, quench and vibrations of the glass with PET-MAD, 6 runs (116 atoms): 1,670 to 2,416 s each on 4 vCPUs (AMD EPYC, Intel Xeon).", "r²SCAN relaxation of the glass in our DFT code, 6 runs (116 atoms): 146 to 759 s each on 16 vCPUs (AMD EPYC, Intel Xeon).", "levels of the glass in our DFT code, once with HSE06 and twice with dielectric-dependent PBE0, 6 runs (116 atoms): 254 to 1,258 s each on 16 vCPUs (AMD EPYC, Intel Xeon).", "melt and quench of the insulator on the channel with PET-MAD, 10 runs (220 atoms): 534 to 1,383 s each on 16 vCPUs (AMD EPYC, Intel Xeon).", "r²SCAN relaxation of the stack in our DFT code, 10 runs (220 atoms): 83 to 177 s each on 16 vCPUs (AMD EPYC, Intel Xeon)."]}